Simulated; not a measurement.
{"title": "Selective deposition: H₂ [hydrogen] on what MoCl₅ [molybdenum pentachloride] leaves on amorphous Al₂O₃ with 7.2 OH per nm²", "notation": "A star marks what is bound to the surface. Where an atom is called the face's, it may be the fragment's.", "series": [{"series": "Selective deposition: H₂ [hydrogen] on what MoCl₅ [molybdenum pentachloride] leaves on each surface", "what_changes": "the surface"}, {"series": "Selective deposition: H₂ [hydrogen] on what each precursor leaves on amorphous Al₂O₃ with 7.2 OH per nm²", "what_changes": "the precursor"}, {"series": "Selective deposition: each co-reactant on what MoCl₅ [molybdenum pentachloride] leaves on amorphous Al₂O₃ with 7.2 OH per nm²", "what_changes": "the co-reactant"}], "method": {"slab": "The slab was cut from a glass that the learned potential PET-MAD-S 1.6 quenched from the melt, and that r²SCAN+rVV10 relaxed to zero stress. Its lower part is held, and carries three split water molecules. That potential placed the water, and annealed the slab, and r²SCAN+rVV10 then chose among several forms. It carries the product of the fastest first reaction that was found, O–H* + MoCl₅ → O–MoCl₄* + HCl. For this record DFT relaxed all but the 52 held atoms of the slab's 115 (Al₃₆MoH₁₃O₆₁Cl₄), in a periodic cell of 10.36 by 10.70 Å at 90° (1.11 nm²) that is 30 Å high.", "dft": "Plane-wave PAW DFT, with a cutoff of 540 eV (around which the plane waves fade out), the Γ point alone, Gaussian smearing of 0.01 eV and a dipole correction. Each gas is one molecule in a box, at the same cutoff. Structures were converged on r²SCAN+rVV10's own forces, to 0.03 eV/Å unless a doubt says otherwise, by our optimiser, in which a learned potential only chooses the next point. Each energy is then a single point with a search for lower electronic states, magnetic ones included. The values in HSE06-D3(BJ), optB88-vdW, rev-vdW-DF2 and ωB97M-V are such single points on r²SCAN+rVV10's structures, and not those methods' own minima or saddles.", "search_for_poses": "The bound state is the lowest unreacted one that the searches for reactions met, so only places near the reacting sites were tried.", "search_for_reactions": "The sorts of reaction were chosen by rule, from the molecule's groups and the face's sites. Each was searched with the potential PET-MAD (PET-MAD-S 1.6, learned from r²SCAN without spin), with D3(BJ) added, from many docked starts at a few sites of each kind, by climbing from half-made bonds and by driving them. A second search with a learned potential proposed further paths. DFT followed the likeliest paths of the likeliest sorts, going by their tops and by how firmly their products are held. A product is its own path's, and a lower one may lie at another site. A saddle has a negative curvature in DFT, and was followed down on both sides. No barrier was searched for between the gas, the bound state and a path's own start. A lower path, or another reaction altogether, may exist.", "states": "All of these are r²SCAN+rVV10's, unless a key names another method. An atom's number is its place in the cell, and a bonded neighbour is any atom within about 1.3 times the sum of the covalent radii, which at a saddle can be a mere contact. Energies count from the surface before the step, with any arriving gas far away. An imaginary wavenumber is from DFT's curvature along a direction that the optimiser's model gave, so its size is a lower limit. Atoms' moments are Hirshfeld's. A slab's gap and edges are those of the whole thin slab at its k-points, surface states and underside included, so they aren't the material's own. Where a molecule has no bound empty level, its LUMO is a state of its box. The dipole is the whole cell's, and is positive where its positive end is on top. Lists of vibrations hold the other atoms still, and so can give a smaller imaginary one. Positions are those of the molecule and the atoms that hold it, with the vacuum along +z."}, "known_errors": ["This method's transition states missed our check against measurements: r²SCAN+rVV10 put 18 of 19, mostly of small molecules on silicon and metals, lower against the gas than experiments do, and was off by 0.38 eV on average (76% of their mean size, or 3.7 decades in a rate at 250 °C), and rev-vdW-DF2 by 0.30 eV (59%). A second check judged r²SCAN+rVV10's mean errors by pass marks that we fixed beforehand. Its measurements are mostly of small molecules, and its desorptions mostly of weakly bound ones, near 200 K. The 55 free-energy barriers to desorption from metals were 22% off, mostly too high, which passes, but is no better than guessing one value for all (rev-vdW-DF2 was 30% off, mostly too low, and misses). Without Au and Ag r²SCAN+rVV10's error is 32%, which would miss. The 31 on bare oxides and graphite were 18% off, which passes (rev-vdW-DF2 was 29% off, and misses). The 20 prefactors of desorption were 1.5 decades off, mostly too high, which only just passes, but is no better than guessing one value for all. The 16 free-energy barriers to a first reaction on metals were 26% off, mostly too low, which misses (rev-vdW-DF2 was 26% off, mostly too low, and misses). The 14 free-energy barriers to a layer's decomposition on metals were 51% off, mostly too high, which misses, and is no better than guessing one value for all (rev-vdW-DF2 was 50% off, and misses). The worst was four times too high, in a perfect layer that left its fragments no free site, and 3 more layers gave no value. The 10 chances that a precursor reacts at a collision were 4.2 decades off, too high in 8, which misses, and is no better than guessing one value for all (rev-vdW-DF2 was 4.0 decades off, too high in 8, and misses). About half of those references are our estimates from the dose that saturates a face, whereas the calculation is for its best site. The 12 chances that H₂ or CH₄ reacts at a collision with a metal were 1.6 decades off, too high in 12, which passes (rev-vdW-DF2 was 1.0 decades off, too high in 10, and passes). The 43 full layers' densities were 27% off, which misses. On metals the outcome was right for 42 of 43 molecules that react on heating, and 18 of 27 that leave whole, which misses. Another 5 of its slowest cases hadn't ended. No rate was checked for a precursor of Mo, Ru or Hf, on a native oxide, or for any precursor on a layer.", "In r²SCAN+rVV10, 39 bound states moved by 0.02 eV on average (1% of the binding), and by 0.2 eV at most. The tops of 34 fastest reactions moved by 0.11 eV (11% of the barrier): four were lower by 0.1 to 0.5 eV, and three were higher, the worst by 0.8 and 1.2 eV. Once a slower reaction's top fell by 0.5 eV, which made it the fastest. Both searches share their potentials and their rules for sites, so they can miss the same path.", "Outside the rates, energies are electronic ones, extrapolated to no smearing, with no zero-point, thermal or entropy terms and no spin–orbit coupling. They hold for this slab and coverage, and the slab's size wasn't varied for this case.", "The face is one ideal slab, without steps, defects or impurities other than any that its description names, and it carries one such molecule in each cell.", "These are calculated steps on ideal slabs, and no forecast of whether or where a film grows, even where the methods agree. A rule that we built on such steps called 22 of 50 published cases of selective deposition rightly (44%), where always saying “no selectivity” gets 25.", "The Al₂O₃ slab isn't in its lowest form. The values here count from the slab as it was prepared, unless they say otherwise."], "binding": {"value": {"quantity": "adsorption energy, which is negative where it binds. With its sign turned it's the barrier to desorption, if none lies in the way of adsorption", "eV": {"r²SCAN+rVV10": -0.11, "HSE06-D3(BJ)": -0.13, "optB88-vdW": -0.12, "rev-vdW-DF2": -0.09, "ωB97M-V": -0.13}, "agreement": "The slab's 5 methods with dispersion agree on the sign, and span 0.04 eV, or 36% of r²SCAN+rVV10's value."}, "held_by": "no bond or hydrogen bond, going by distances", "shortest_distances_Å": {"its H to the face's Al": 2.57}, "states": {"the surface alone": {"bonded_neighbours_Å": {"Al89": "O90 1.78, O71 1.85, O81 1.87, O56 1.89, O78 1.90"}, "bader_charges_e": {"Al89": 2.59}, "moments_muB": {"cell": 1.0, "Mo111": 0.8}, "gap_eV": {"r²SCAN+rVV10": 1.64, "HSE06-D3(BJ)": 2.91}, "band_edges_from_the_vacuum_eV": {"r²SCAN+rVV10": {"highest_filled": -6.56, "lowest_empty": -4.92}, "HSE06-D3(BJ)": {"highest_filled": -7.46, "lowest_empty": -4.55}}, "dipole_e_Å": -0.71}, "the free molecule": {"bonded_neighbours_Å": {"H116": "H117 0.74", "H117": "H116 0.74"}, "bader_charges_e": {"H116": 0.0, "H117": 0.0}, "homo_lumo_gap_eV": {"r²SCAN+rVV10": 10.91, "HSE06-D3(BJ)": 11.49}}, "the bound molecule": {"bonded_neighbours_Å": {"Al89": "O90 1.78, O71 1.86, O81 1.87, O78 1.90, O56 1.91", "H116": "H117 0.75", "H117": "H116 0.75"}, "bader_charges_e": {"Al89": 2.6, "H116": 0.01, "H117": -0.01, "sum over the atoms from the gas": 0.0}, "moments_muB": {"cell": 1.0, "Mo111": 0.8}, "gap_eV": {"r²SCAN+rVV10": 1.65, "HSE06-D3(BJ)": 2.93}, "dipole_e_Å": -0.69}}, "vibrations": {"method": "r²SCAN+rVV10, harmonic, with imaginary wavenumbers written as negative", "moving_atoms": "H2", "zero_point_energy_less_the_reactants_eV": 0.07, "wavenumbers_per_cm": [4347, 528, 238, 207, 166, 124]}, "positions_Å": "O56 -1.72 5.96 13.52; O71 -1.49 6.81 15.94; O78 -3.86 7.16 14.79; O81 -4.33 4.74 14.91; Al89 -2.72 5.68 15.12; O90 -1.73 4.22 15.36; H116 -3.15 5.66 17.65; H117 -3.86 5.51 17.47"}, "reactions": [{"sort": "transfer of its hydrogen to the fragment's Cl", "equation": "MoCl₄* + H₂ → MoHCl₃* + HCl", "reacting_bonds": {"where_the_path's_search_began": "at the grafted Mo, with the molecule's hydrogen going straight to the Cl", "bonds_to_form": ["H117–Cl115", "Mo111–H116"], "bonds_to_break": ["H116–H117"], "bonds_free_to_break_or_stay": ["Mo111–Cl115"]}, "outcome": "One saddle was found on the path.", "values": [{"quantity": "barrier, from the bound molecule to the highest saddle", "eV": {"r²SCAN+rVV10": 1.14, "HSE06-D3(BJ)": 1.18, "optB88-vdW": 1.18, "rev-vdW-DF2": 1.13, "ωB97M-V": 1.34}, "agreement": "The slab's 5 methods with dispersion span 0.21 eV, or 18% of r²SCAN+rVV10's value."}, {"quantity": "energy of the highest saddle, from the reactants apart", "eV": {"r²SCAN+rVV10": 1.02, "HSE06-D3(BJ)": 1.05, "optB88-vdW": 1.06, "rev-vdW-DF2": 1.04, "ωB97M-V": 1.21}, "agreement": "The slab's 5 methods with dispersion agree on the sign, and span 0.19 eV, or 19% of r²SCAN+rVV10's value."}, {"quantity": "reaction energy with all the products on the surface, from the reactants apart", "eV": {"r²SCAN+rVV10": 0.74, "HSE06-D3(BJ)": 0.61, "optB88-vdW": 0.74, "rev-vdW-DF2": 0.74, "ωB97M-V": 0.59}, "agreement": "The slab's 5 methods with dispersion agree on the sign, and span 0.15 eV, or 20% of r²SCAN+rVV10's value."}, {"quantity": "reaction energy with the by-product in the gas, from the reactants apart", "eV": {"r²SCAN+rVV10": 1.06, "HSE06-D3(BJ)": 0.95, "optB88-vdW": 1.11, "rev-vdW-DF2": 1.04, "ωB97M-V": 0.85}, "agreement": "The slab's 5 methods with dispersion agree on the sign, and span 0.26 eV, or 25% of r²SCAN+rVV10's value."}, {"quantity": "desorption energy of the by-product, which includes the surface's relaxation afterwards, with no barrier searched for", "eV": {"r²SCAN+rVV10": 0.33, "HSE06-D3(BJ)": 0.35, "optB88-vdW": 0.37, "rev-vdW-DF2": 0.3, "ωB97M-V": 0.26}, "agreement": "The slab's 5 methods with dispersion agree on the sign, and span 0.11 eV, or 33% of r²SCAN+rVV10's value."}], "states": [{"state": "the path's start", "is": "a minimum", "energy_eV": -0.06, "lengths_Å": {"H117–Cl115": 3.17, "Mo111–H116": 3.0, "H116–H117": 0.75, "Mo111–Cl115": 2.36}}, {"state": "the saddle", "is": "a saddle", "energy_eV": 1.02, "lengths_Å": {"H117–Cl115": 1.53, "Mo111–H116": 1.82, "H116–H117": 1.0, "Mo111–Cl115": 2.96}, "angles_deg": {"H116–H117–Cl115": 164, "Mo111–Cl115–H117": 44, "H117–H116–Mo111": 94, "Cl115–Mo111–H116": 57}, "imaginary_wavenumber_per_cm": 217, "bonded_neighbours_Å": {"Mo111": "O106 1.72, H116 1.82, H117 2.14, Cl114 2.28, Cl113 2.29, Cl112 2.35, Cl115 2.96", "Cl115": "H117 1.53, Mo111 2.96", "H116": "H117 1.00, Mo111 1.82", "H117": "H116 1.00, Cl115 1.53, Mo111 2.14"}, "bader_charges_e": {"Mo111": 2.17, "Cl115": -0.49, "H116": -0.28, "H117": 0.3}, "moments_muB": {"cell": 1.0, "Mo111": 0.79}, "gap_eV": {"r²SCAN+rVV10": 1.76, "HSE06-D3(BJ)": 2.91}, "dipole_e_Å": -0.55}, {"state": "the path's end", "is": "a minimum", "energy_eV": 0.74, "lengths_Å": {"H117–Cl115": 1.31, "Mo111–H116": 1.7, "H116–H117": 1.6, "Mo111–Cl115": 4.07}, "bonded_neighbours_Å": {"Mo111": "H116 1.70, O106 1.72, Cl113 2.28, Cl114 2.32, Cl112 2.36", "Cl115": "H117 1.31", "H116": "Mo111 1.70", "H117": "Cl115 1.31"}, "bader_charges_e": {"Mo111": 2.1, "Cl115": -0.36, "H116": -0.28, "H117": 0.32}, "moments_muB": {"cell": 1.0, "Mo111": 0.8}, "gap_eV": {"r²SCAN+rVV10": 1.74, "HSE06-D3(BJ)": 2.96}, "dipole_e_Å": -0.61}, {"state": "the surface after the step", "is": "a minimum", "lengths_Å": {"Mo111–H116": 1.67}, "bonded_neighbours_Å": {"Mo111": "H116 1.67, O106 1.73, Cl113 2.29, Cl114 2.32, Cl112 2.37", "H116": "Mo111 1.67"}, "bader_charges_e": {"Mo111": 2.08, "H116": -0.23}, "moments_muB": {"cell": 1.0, "Mo111": 0.81}, "gap_eV": {"r²SCAN+rVV10": 1.64, "HSE06-D3(BJ)": 2.91}, "band_edges_from_the_vacuum_eV": {"r²SCAN+rVV10": {"highest_filled": -6.2, "lowest_empty": -4.56}, "HSE06-D3(BJ)": {"highest_filled": -7.05, "lowest_empty": -4.14}}, "dipole_e_Å": -0.69}, {"state": "the leaving gas", "is": "a molecule of HCl", "lengths_Å": {"H117–Cl115": 1.28}, "bonded_neighbours_Å": {"Cl115": "H117 1.28", "H117": "Cl115 1.28"}, "bader_charges_e": {"Cl115": -0.29, "H117": 0.29}, "homo_lumo_gap_eV": {"r²SCAN+rVV10": 7.77, "HSE06-D3(BJ)": 8.29}}], "vibrations_at_its_top": {"method": "r²SCAN+rVV10, harmonic, with imaginary wavenumbers written as negative", "moving_atoms": "H2Cl2Mo", "zero_point_energy_less_the_reactants_eV": 0.1, "wavenumbers_per_cm": [1698, 1574, 1057, 910, 654, 641, 385, 360, 273, 120, 116, 101, 93, 78, -200]}, "positions_Å": {"the saddle": "O106 -0.29 2.43 17.17; Mo111 0.92 2.09 18.35; Cl112 2.80 1.53 17.06; Cl113 0.02 2.66 20.37; Cl114 0.64 -0.13 18.81; Cl115 1.50 4.89 17.62; H116 2.26 3.05 19.13; H117 2.08 3.87 18.60", "the surface after the step": "O106 -0.29 2.52 17.16; Mo111 0.70 1.63 18.27; Cl112 2.73 1.58 17.06; Cl113 -0.56 1.60 20.18; Cl114 0.79 -0.69 18.33; H116 1.61 2.68 19.19"}}], "rates": {"about": "Rates are by transition-state theory, from each named method's energies on r²SCAN+rVV10's structures, with a value for each temperature. The spread is the range of the methods' logarithms. rev-vdW-DF2 and optB88-vdW are close kin, so their agreement shows little. Gases are ideal, with their translation, rigid rotation, symmetry number and spin. Calculated vibrations are r²SCAN+rVV10's harmonic ones, of the whole molecule and of the surface's light atoms that it engages. A small imaginary one counts as real, and any under 50 cm⁻¹ is raised to that. Every site is taken to cover 0.2 nm², to match the calculated one, to ignore its neighbours and to trap each molecule that strikes it while it's empty. Desorption follows from that by detailed balance. “At once” marks a constant over kT/h, about 10¹³ s⁻¹, where this theory fails and no spread is given. A reaction's rate is how fast an unreacted site is converted for good, if that were its only reaction. A product can fall back until its by-product leaves, or until a further step uses it up, which is assumed to take a second. Only the time that a site spends unreacted is counted, so a rate can exceed that step's. The rate includes the wait for a molecule, so it can't exceed the collisions, and methods that all reach that limit may still differ on the barrier. Tunnelling, other conformers and a weakly bound molecule's free gliding are left out, so the spread isn't the whole error. These are single steps on an ideal face, and not rates of growth.", "celsius": [150, 250, 350, 450], "gas_pressure_Pa": 10, "log10_collisions_with_a_site_per_second": [5.3, 5.2, 5.2, 5.1], "the_whole_molecule": {"vibrations": "calculated", "entropy_of_adsorption_J_per_mol_K_at_250_C_and_1_bar": -84, "desorption": {"log10_rate_constant_per_second": {"r²SCAN+rVV10": ["at once", "at once", "at once", "at once"], "rev-vdW-DF2": ["at once", "at once", "at once", "at once"], "optB88-vdW": ["at once", "at once", "at once", 13.1], "HSE06-D3(BJ)": ["at once", "at once", 13.1, 13.1], "ωB97M-V": [12.9, 13.0, 13.1, 13.1]}}, "log10_share_of_sites_taken_if_it_did_not_react": {"r²SCAN+rVV10": [-7.9, -8.0, -8.0, -8.1], "rev-vdW-DF2": [-8.1, -8.2, -8.2, -8.2], "optB88-vdW": [-7.8, -7.9, -8.0, -8.0], "HSE06-D3(BJ)": [-7.7, -7.8, -7.9, -8.0], "ωB97M-V": [-7.7, -7.8, -7.9, -7.9], "spread": [0.4, 0.4, 0.3, 0.3]}}, "reactions": [{"equation": "MoCl₄* + H₂ → MoHCl₃* + HCl", "vibrations": "calculated", "over_its_transition_state_from_the_bound_molecule": {"log10_prefactor_per_second_at_250_C": 10.8, "arrhenius_activation_energy_eV_at_250_C": {"r²SCAN+rVV10": 1.08, "rev-vdW-DF2": 1.08, "optB88-vdW": 1.13, "HSE06-D3(BJ)": 1.13, "ωB97M-V": 1.29}, "log10_rate_constant_per_second": {"r²SCAN+rVV10": [-2.2, 0.3, 2.0, 3.2], "rev-vdW-DF2": [-2.1, 0.4, 2.0, 3.2], "optB88-vdW": [-2.7, -0.1, 1.6, 2.9], "HSE06-D3(BJ)": [-2.7, -0.1, 1.6, 2.9], "ωB97M-V": [-4.6, -1.6, 0.3, 1.8], "spread": [2.5, 2.0, 1.7, 1.4]}}, "log10_reverse_rate_constant_per_second": {"r²SCAN+rVV10": [8.7, 9.3, 9.7, 9.9], "rev-vdW-DF2": [8.6, 9.2, 9.6, 9.9], "optB88-vdW": [8.3, 9.0, 9.4, 9.7], "HSE06-D3(BJ)": [6.8, 7.7, 8.4, 8.8], "ωB97M-V": [4.8, 6.1, 7.0, 7.6], "spread": [3.9, 3.2, 2.7, 2.3]}, "desorption_of_its_by_product": {"log10_prefactor_per_second_at_250_C": 14.7, "arrhenius_activation_energy_eV_at_250_C": {"r²SCAN+rVV10": 0.26, "rev-vdW-DF2": 0.23, "optB88-vdW": 0.3, "HSE06-D3(BJ)": 0.28, "ωB97M-V": 0.19}, "log10_rate_constant_per_second": {"r²SCAN+rVV10": [11.6, 12.2, 12.6, 12.8], "rev-vdW-DF2": [11.9, 12.4, 12.8, 13.0], "optB88-vdW": [11.1, 11.8, 12.3, 12.6], "HSE06-D3(BJ)": [11.3, 12.0, 12.4, 12.7], "ωB97M-V": [12.4, 12.8, "at once", "at once"], "spread": [1.3, 1.0, null, null]}}, "log10_chance_that_a_colliding_molecule_reacts_before_it_leaves": {"r²SCAN+rVV10": [-15.3, -12.9, -11.2, -10.0], "rev-vdW-DF2": [-15.5, -13.0, -11.3, -10.1], "optB88-vdW": [-15.8, -13.2, -11.5, -10.3], "HSE06-D3(BJ)": [-15.7, -13.2, -11.5, -10.2], "ωB97M-V": [-17.5, -14.6, -12.7, -11.3], "spread": [2.2, 1.7, 1.5, 1.3]}, "log10_rate_per_site_per_second": {"r²SCAN+rVV10": [-10.0, -7.6, -6.0, -4.9], "rev-vdW-DF2": [-10.2, -7.8, -6.2, -5.0], "optB88-vdW": [-10.5, -8.0, -6.4, -5.1], "HSE06-D3(BJ)": [-10.4, -8.0, -6.3, -5.1], "ωB97M-V": [-12.2, -9.4, -7.5, -6.2], "spread": [2.2, 1.8, 1.5, 1.3]}}]}, "run_times": ["r²SCAN+rVV10 relaxation, with the learned potential PET-MAD choosing the steps, 5 runs (115 to 117 atoms): 118 to 499 s each on 16 vCPUs (Intel Xeon).", "r²SCAN+rVV10 single point, with a search for lower electronic states, 8 runs (115 to 117 atoms): 99 to 406 s each on 16 vCPUs (Intel Xeon).", "r²SCAN+rVV10 relaxation of a molecule in the DFT code, with the learned potential PET-MAD choosing the steps, 2 runs (2 atoms): 13 to 44 s each on 8 vCPUs (AMD EPYC, Intel Xeon).", "r²SCAN+rVV10 single point of a molecule in the DFT code, with a search for lower electronic states, 2 runs (2 atoms): 18 to 50 s each on 8 vCPUs (AMD EPYC, Intel Xeon).", "search for the step's paths with the learned potential PET-MAD and D3(BJ) (117 atoms): 2,816 s on 16 vCPUs (Intel Xeon).", "first guesses at the step's saddles with the learned potential PET-MAD and D3(BJ) (117 atoms): 499 s on 16 vCPUs (AMD EPYC).", "searches for saddles and their ends with a learned potential, and not DFT, 3 runs (117 atoms): 16 to 192 s each on one shared H100.", "turning groups about their bonds, with no energies: 3 s on 4 vCPUs (AMD EPYC).", "checks of the proposed structures with the learned potential PET-MAD and D3(BJ) (117 atoms): 184 s on 8 vCPUs (AMD EPYC).", "r²SCAN+rVV10 search for saddles and their ends in the DFT code, with the learned potential PET-MAD choosing the steps (117 atoms): 4,318 s on 32 vCPUs (AMD EPYC).", "anneals by molecular dynamics, and relaxations with a learned potential, and not DFT (115 atoms): 46 s on one shared H100.", "rev-vdW-DF2 single point of a molecule in the DFT code, with a search for lower electronic states, 2 runs (2 atoms): 10 to 36 s each on 8 vCPUs (AMD EPYC, Intel Xeon).", "optB88-vdW single point of a molecule in the DFT code, with a search for lower electronic states, 2 runs (2 atoms): 10 to 35 s each on 8 vCPUs (AMD EPYC, Intel Xeon).", "HSE06-D3(BJ) single point of a molecule in the DFT code, with a search for lower electronic states, 2 runs (2 atoms): 9 to 30 s each on 8 vCPUs (AMD EPYC, Intel Xeon).", "ωB97M-V single point of a molecule in the DFT code, with a search for lower electronic states, 2 runs (2 atoms): 25 to 88 s each on 8 vCPUs (AMD EPYC, Intel Xeon).", "rev-vdW-DF2 single point, with a search for lower electronic states (115 atoms): 85 s on 16 vCPUs (Intel Xeon).", "optB88-vdW single point, with a search for lower electronic states (115 atoms): 77 s on 16 vCPUs (AMD EPYC).", "HSE06-D3(BJ) single point, with a search for lower electronic states (115 atoms): 236 s on 16 vCPUs (Intel Xeon).", "ωB97M-V single point, with a search for lower electronic states (115 atoms): 1,659 s on 16 vCPUs (Intel Xeon).", "rev-vdW-DF2 single points on 4 structures in the DFT code, with a search for lower electronic states (117 atoms): 373 s on 16 vCPUs (Intel Xeon).", "optB88-vdW single points on 4 structures in the DFT code, with a search for lower electronic states (117 atoms): 555 s on 16 vCPUs (Intel Xeon).", "HSE06-D3(BJ) single points on 4 structures in the DFT code, with a search for lower electronic states (117 atoms): 2,006 s on 16 vCPUs (Intel Xeon).", "ωB97M-V single points on 4 structures in the DFT code, with a search for lower electronic states (117 atoms): 6,345 s on 16 vCPUs (Intel Xeon).", "r²SCAN+rVV10 force constants by finite differences in the DFT code, 6 runs (115 to 117 atoms): 148 to 712 s each on 16 vCPUs (AMD EPYC, Intel Xeon).", "r²SCAN+rVV10 force constants by finite differences in the DFT code, 2 runs (2 atoms): 25 to 29 s each on 8 vCPUs (AMD EPYC)."]}